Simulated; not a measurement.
{"formula": "RbC4N5", "space_group": "P2_1/c", "property": "Seebeck coefficient against doping and temperature", "of": {"carriers": "holes"}, "method": {"name": "Boltzmann equation at a constant relaxation time, on HSE06's bands with spin–orbit coupling, as our own script fitted them to its levels and r²SCAN's", "program": "The DFT code and BoltzTraP2 26.3.1", "known_error": "In our only tests with gaps over 1 eV in r²SCAN, on three oxides and TiCoSb, whose gaps reach 2.2 eV, it fell short of all 14 measured coefficients, typically by a third. Our checks add no k-points between the lines that a note describes, so a value can occasionally be off by several times what they show, above all where many bands cross near an edge, as in a supercell."}, "notes": ["Each mass is that of one parabolic band with as many holes and the same conductivity or Seebeck coefficient.", "The values without an axis are for grains of all orientations side by side. In so low a symmetry the axes are the conductivity's principal ones, which are found anew at each doping and temperature.", "While one sign of carrier conducts, the coefficient depends on how the relaxation time changes with energy, and not on its length. The second set of values has scattering in proportion to the density of states, which in doped crystals missed measurements by more, nearly always falling short, and sometimes had the wrong sign.", "The highest power factor is sought among the dopings of 10¹⁷ to 10²¹ per cm³ that give the coefficient the carriers' own sign, and leave the Fermi level within 0.5 eV of the gap.", "Doping only moves the Fermi level in the static crystal's bands, which is crude at 10²¹ per cm³. Phonon drag and polarons are left out, and whether the crystal can be so doped or so heated isn't calculated.", "The remaining notes are on the crystal's structure and ground state.", "The gap in r²SCAN is typically 20 to 30% too narrow, by our tests."], "caution": "Some of these results are doubtful; see the notes after them.", "structure": {"cell": {"a": 9.424, "b": 10.64, "c": 7.069, "beta": 102.88}, "sites": [["Rb", "4e", 0.1806, 0.1486, 0.4316], ["C", "4e", 0.1922, 0.5445, 0.4852], ["C", "4e", 0.1938, 0.6764, 0.4755], ["C", "4e", 0.3075, 0.7396, 0.0478], ["C", "4e", 0.4516, 0.7367, 0.6467], ["N", "4e", 0.0765, 0.7458, 0.3923], ["N", "4e", 0.1169, 0.6346, 0.9139], ["N", "4e", 0.192, 0.064, 0.9955], ["N", "4e", 0.2548, 0.6224, 0.0066], ["N", "4e", 0.4297, 0.2182, 0.7711]], "relaxed_in": "r²SCAN", "starting_structure": "a measured one from the Crystallography Open Database"}, "values": {"net_doping_per_cm3": [1e+18, 1e+19, 1e+20, 1e+21], "seebeck_coefficient_microvolt_per_K": {"300 K": [735, 537, 338, 137], "600 K": [777, 579, 380, 178], "900 K": [793, 595, 396, 193]}, "seebeck_coefficient_with_scattering_by_density_of_states_microvolt_per_K": {"300 K": [712, 514, 315, 119], "600 K": [768, 570, 372, 172], "900 K": [790, 592, 393, 191]}, "seebeck_coefficient_by_axis_microvolt_per_K": {"best conducting": {"300 K": [null, null, null, null], "600 K": [788, 589, 390, 187], "900 K": [798, 600, 401, 197]}, "second": {"300 K": [713, 514, 315, 114], "600 K": [766, 567, 369, 169], "900 K": [788, 590, 391, 189]}, "third": {"300 K": [732, 534, 334, 126], "600 K": [770, 571, 372, 170], "900 K": [788, 590, 391, 188]}}, "conductivity_over_relaxation_time_1e18_per_ohm_m_s": {"300 K": [0.0012, 0.012, 0.12, 0.98], "600 K": [0.00064, 0.0064, 0.063, 0.55], "900 K": [0.00044, 0.0043, 0.043, 0.39]}, "conductivity_over_relaxation_time_by_axis_1e18_per_ohm_m_s": {"best conducting": {"300 K": [null, null, null, null], "600 K": [0.00091, 0.009, 0.09, 0.81], "900 K": [0.00064, 0.0064, 0.063, 0.58]}, "second": {"300 K": [0.0013, 0.013, 0.12, 0.93], "600 K": [0.00058, 0.0058, 0.057, 0.48], "900 K": [0.00038, 0.0038, 0.038, 0.33]}, "third": {"300 K": [0.00087, 0.0087, 0.085, 0.68], "600 K": [0.00043, 0.0043, 0.043, 0.37], "900 K": [0.00029, 0.0029, 0.028, 0.25]}}, "fermi_level_below_the_valence_band_top_eV": {"300 K": [-0.18, -0.12, -0.06, 0.0], "600 K": [-0.41, -0.29, -0.17, -0.04], "900 K": [-0.64, -0.46, -0.28, -0.1]}, "conductivity_mass_in_electron_masses": {"300 K": [23, 23, 24, 29], "600 K": [44, 44, 45, 51], "900 K": [65, 65, 66, 73]}, "seebeck_mass_in_electron_masses": {"300 K": [6.5, 6.5, 6.4, 5.4], "600 K": [4.5, 4.5, 4.4, 4.0], "900 K": [3.4, 3.4, 3.4, 3.0]}, "highest_power_factor_over_relaxation_time_1e10_W_per_m_K2_s": {"300 K": 2.1, "600 K": 1.8, "900 K": 1.4}, "doping_at_that_power_factor_per_cm3": {"300 K": 5e+20, "600 K": 8e+20, "900 K": 9e+20}, "seebeck_coefficient_at_that_power_factor_microvolt_per_K": {"300 K": 201, "600 K": 202, "900 K": 203}, "gap_of_these_bands_eV": 4.99}, "ground_state": {"method": "r²SCAN", "program": "dft", "energy_above_hull_meV_per_atom": 294, "magnetic_order": "none"}, "notes_on_the_results": {"notes": ["The holes are so heavy that they may hop rather than move in bands, which the calculation assumes.", "The bands are r²SCAN's, corrected by a fit to HSE06's own levels at 34 k-points. Near the edges the fit misses a point that is left out of it by about 3 meV, on average.", "The bands have a gap of 4.99 eV, against a gap of 4.15 eV in r²SCAN with spin–orbit coupling.", "Within 0.3 eV of their top, the valence bands have maxima at Γ (one valley), at the zone-boundary point k = (0.5, 0.5, 0) (one valley, 0.04 eV lower), at the zone-boundary point k = (0.5, 0, −0.5) (one valley, 0.10 eV lower) and at the zone-boundary point k = (0, 0.5, 0.5) (one valley, 0.13 eV lower). Here k is in the reciprocal axes of the conventional cell. Valleys with a barrier of under 15 meV between them count as one. Where two bands cross, the interpolation can make the crossing look like a valley.", "The sums count the calculated bands' states within 1.2 eV of the band edges, with BoltzTraP2's limit on the Fermi function's argument (fd._FD_XMAX) set to 60. For the second set, our script finds the mean squared velocity at each energy in bins of 0.005 meV, on up to eight randomly shifted k-meshes.", "BoltzTraP2 interpolated the bands from 154 k-points that symmetry leaves distinct, and misses further points near the edges by about 1 meV. The crystal's lattice planes lie up to 10.6 Å apart, so each k-point near a band edge was put on a line of 12 across the zone, at right angles to those planes. As a check, the sums were repeated with lines of half as many, and with a Fourier series that is smoother from one line to the next, each time with other random shifts. That changes the given tables of Seebeck coefficients and conductivities by 5% or less, with a coefficient's size taken as at least 86 μV/K and at most 500. Any that it changes by over 5%, or doesn't give, is null, as is an axis's coefficient wherever its conductivity is. So is any mass or power factor that rests on one, or itself changes by over 10%, or whose best doping isn't settled."]}, "run_times": {"this_property": ["r²SCAN+SOC single point with band energies, 3 runs (40 atoms, 20 k-points): from 27 s (bands at 4 k-points) to 84 s (bands at 48 k-points) on 16 vCPUs (Intel Xeon), summing to 2.6 min.", "Gaussian-process model of a hybrid's correction to the bands, 3 runs: 2 to 3 s each on 4 vCPUs (Intel Xeon), summing to 8 s.", "HSE06+SOC single point with band energies, 4 runs (40 atoms, 6 k-points, light settings): from 3.2 min to 4.3 min (both of those: bands at 9 k-points) on 32 vCPUs (Intel Xeon), summing to 15 min.", "r²SCAN+SOC single point with band energies, 2 runs (40 atoms, 20 k-points, bands at 61 k-points): 3.7 to 6.6 min each on 16 vCPUs (Intel Xeon).", "BoltzTraP2, band interpolation and Boltzmann transport, 3 runs (40 atoms, 20 bands): from 11 s (80 irreducible k-points) to 12 s (154 irreducible k-points) on 4 vCPUs (AMD EPYC), summing to 35 s.", "BoltzTraP2, band interpolation and search for valleys (40 atoms, 20 bands, 38 irreducible k-points): 2 s on 4 vCPUs (AMD EPYC).", "Together these used 12 vCPU-hours."]}}